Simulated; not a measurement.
{"formula": "Co2NbGa", "space_group": "P6_3/mmc", "property": "plasma frequency and Fermi velocity", "method": {"name": "r²SCAN", "program": "The DFT code and BoltzTraP2 26.3.1", "known_error": "In our tests on 28 metals, its plasma frequencies missed the measured ones by 13% in the median and were mostly too high, most of all in the magnets Fe and FeSn, at 1.7 and 2.6 times the measured."}, "notes": ["BoltzTraP2 interpolated the bands from 168 irreducible k-points. The sums over the Fermi surface are at 300 K, without spin–orbit coupling, averaged over magnetic domains. The plasma frequency is Drude's, unscreened. All electrons are taken to have one mean free path λ, which isn't calculated. Correlations that make electrons heavier are left out.", "These are the figures of the magnetic order that is given, and can change much with that order.", "The remaining notes are on the crystal's structure and ground state.", "r²SCAN puts the magnetic metals Cr, Fe and Co too low in energy beside many of their compounds, so one that has been made can seem unstable, most of all where that element is among its competing phases.", "r²SCAN can give a metal moments that are too large, or that the real one lacks, and can choose the wrong order."], "caution": "The crystal's structure or ground state is in some doubt; see the notes after the results.", "values": {"plasma_frequency_eV": 1.65, "rms_fermi_velocity_1e5_m_per_s": 2.35, "resistivity_times_mean_free_path_1e-16_ohm_m2": 47.4, "lowest_plasma_frequency_eV": 1.61, "highest_plasma_frequency_eV": 1.74, "resistivity_times_mean_free_path_along_best_axis_1e-16_ohm_m2": 42.7, "resistivity_times_mean_free_path_along_worst_axis_1e-16_ohm_m2": 50.1}, "structure": {"cell": {"a": 4.047, "c": 7.678}, "sites": [["Co", "4f", "1/3", "2/3", 0.5977], ["Nb", "2c", "1/3", "2/3", 0.25], ["Ga", "2a", 0, 0, 0]], "relaxed_in": "r²SCAN", "starting_structure": "a calculated one from the Open Quantum Materials Database"}, "ground_state": {"method": "r²SCAN", "program": "dft", "energy_above_hull_meV_per_atom": 122, "magnetic_order": "antiferromagnetic"}, "notes_on_the_results": {"notes": ["The plasma frequency is 1.61 eV in the ab plane and 1.74 along c, with a root mean square of 1.65. On their own k-mesh, these sums have 0.26 states per eV and atom at the Fermi level.", "The resistivity times λ is 50.1 × 10⁻¹⁶ Ω m² in the ab plane and 42.7 along c, with a harmonic mean of 47.4.", "The remaining notes are on the crystal's structure and ground state.", "The crystal lies 122 meV per atom above another structure of this formula, a measured one (COD 1524143) in space group Fm-3m.", "In its magnetic order, a distortion strains the crystal by up to 0.6%, which is averaged out in the structure that is given."]}, "run_times": {"this_property": ["r²SCAN single point with band energies, 3 runs (16 atoms, 384 k-points, spin-polarised): from 39 s (bands at 168 k-points) to 1.9 min (bands at 320 k-points) on 16 vCPUs, summing to 3.4 min.", "BoltzTraP2, band interpolation and Boltzmann transport, 2 runs (16 atoms): 4 s (18 bands, 72 irreducible k-points) and 5 s (20 bands, 168 irreducible k-points) on 4 vCPUs (Intel Xeon).", "Together these used 55 vCPU-minutes."]}}